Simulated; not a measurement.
{"formula": "BaNd2Mn2O7", "space_group": "I4/mmm", "property": "Raman spectrum", "method": {"name": "harmonic modes at Γ, from force constants by displacements in r²SCAN+U", "program": "Our DFT code, with our own scripts for the modes and their symmetries", "known_error": "In our tests on 8 metals, half of 23 measured Raman lines were met within 2.1%, but three were 13 to 15% off."}, "notes": ["Only a few kinds of bond are examined in naming a mode's motion, so it may also stretch others.", "The lines' areas aren't calculated.", "Scattering by magnons is left out.", "The k-points can move a metal's low modes far: in our tests a denser mesh raised one by half in one metal, and made a large imaginary one real in another.", "Wavevectors q are in the reciprocal axes of the conventional cell.", "Our tests of these vibrations against measurement had no crystal with a partly filled 4f shell in the core.", "The remaining notes are on the crystal's structure and ground state.", "Nd is calculated as trivalent, with its 4f electrons held in the core, so their moment and levels are left out. Its PAW file is pslibrary's, regenerated with an added f projector that was set by agreement with VASP.", "r²SCAN+U can choose the wrong magnetic order, or give one to a crystal that really has none."], "caution": "Some of these results are doubtful; see the notes after them.", "values": {"lines_allowed_by_symmetry": 10, "strongest_line_cm-1": null, "strongest_line_percent_of_area": null, "strongest_line_efficiency_1e-9_per_cm_per_sr": null, "total_efficiency_1e-9_per_cm_per_sr": null, "lines": [{"frequency_cm-1": 63, "symmetry": "Eg", "kinetic_energy_and_motion": "Nd 87%"}, {"frequency_cm-1": 162, "symmetry": "Eg", "kinetic_energy_and_motion": "O 56%, Mn 42%"}, {"frequency_cm-1": 184, "symmetry": "A1g", "kinetic_energy_and_motion": "Nd 68%, Mn 17%, O 15%"}, {"frequency_cm-1": 235, "symmetry": "A1g", "kinetic_energy_and_motion": "Mn 66%, Nd 27%"}, {"frequency_cm-1": 269, "symmetry": "Eg", "kinetic_energy_and_motion": "O 66%, Mn 24%"}, {"frequency_cm-1": 321, "symmetry": "B1g", "kinetic_energy_and_motion": "O 100%"}, {"frequency_cm-1": 382, "symmetry": "Eg", "kinetic_energy_and_motion": "O 81%, Mn 18%"}, {"frequency_cm-1": 475, "symmetry": "A1g", "kinetic_energy_and_motion": "O 93%"}, {"frequency_cm-1": 490, "symmetry": "A1g", "kinetic_energy_and_motion": "O 85%; stretches Mn–O"}, {"frequency_cm-1": 598, "symmetry": "Eg", "kinetic_energy_and_motion": "O 89%; stretches Mn–O"}], "optical_modes_by_where_symmetry_allows_them": {"Raman": "4A1g + B1g + 5Eg", "infrared": "5A2u + 6Eu", "neither Raman nor infrared": "B2u"}}, "structure": {"cell": {"a": 3.91, "c": 20.527}, "sites": [["Ba", "2a", 0, 0, 0], ["Nd", "4e", 0, 0, 0.1819], ["Mn", "4e", 0, 0, 0.4005], ["O", "2b", 0, 0, 0.5], ["O", "4e", 0, 0, 0.2942], ["O", "8g", 0, 0.5, 0.1077]], "relaxed_in": "r²SCAN+U (U = 1.7 eV on Mn)", "starting_structure": "a calculated one from the Materials Project"}, "ground_state": {"method": "r²SCAN+U", "program": "our DFT code", "energy_above_hull_meV_per_atom": 6, "magnetic_order_without_4f_moments": "ferromagnetic", "kind_of_order_is_decided_in_this_method": false}, "notes_on_the_results": {"notes": ["In r²SCAN+U the crystal has no gap, so any laser would be in resonance.", "Its harmonic spectrum, by frozen waves, has a mode of 102i cm⁻¹ at q = (1/2, 1/2, 0), so the crystal may distort at 0 K, and all of this is for the undistorted structure. r²SCAN can invent an imaginary mode in a magnetic metal: in our test it gave a stable ferromagnet (hcp Co) a large one, in two programs.", "The remaining notes are on the crystal's structure and ground state.", "The magnetic order is undecided, since the lowest states are too close to rank with confidence.", "The Mn ions lie on a symmetry axis and, by a rough count from the net moment, may have their d level partly filled, and no run started from a Jahn–Teller distortion that alternates from ion to ion. So r²SCAN+U could have missed a gap that needs such a distortion, or an order of the orbitals or charges.", "The crystal comes out as a metal with its U, which suits insulators: a U favours moments, and an order of charges or orbitals that would open a gap can be missed."]}, "run_times": {"this_property": ["Our DFT code, r²SCAN+U finite-difference Γ-point phonons with their ground state (12 atoms, 675 k-points, spin-polarised): 13 min on 16 vCPUs (Intel Xeon)."]}}